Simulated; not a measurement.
{"title": "HF breaking the Ge–Ge dimer bond of (*Ge)₂(*GeH)Ge(SH), with a second HF as the proton's relay, on Ge(100)-(2×1), with one SH and one H on each dimer, and every SH on the same side of the row, at site 2", "sort": "cleavage of a dimer bond", "process": "chemical etching, by neutral molecules or atoms in a vacuum, with no ions, light or solvent", "equation": "(*Ge)₂(*GeH)Ge(SH) + HF(g) + HF(g) → (*Ge)₂GeF(SH) + *GeH₂ + HF(g)", "notation": "A star marks an atom that is bound to the rest of the solid, a dot a dangling bond, and (g) one molecule or atom in the gas.", "surface": "Ge(100)-(2×1), with one SH and one H on each dimer, and every SH on the same side of the row.", "molecules": ["HF, hydrogen fluoride"], "series": [{"series": "A molecule breaks one of a surface atom's bonds (the etchant: HF; the surface: Ge(100)-(2×1), with one SH and one H on each dimer, and every SH on the same side of the row; the site: 2; the bond: to *GeH (a dimer bond); the atom's end groups: (SH); the atom's bonds to the solid: 3)", "what_changes": "the proton's relay", "here": "HF"}, {"series": "A molecule breaks one of a surface atom's bonds (the etchant: HF; the proton's relay: HF; the surface: Ge(100)-(2×1), with one SH and one H on each dimer, and every SH on the same side of the row; the site: 2; the atom's end groups: (SH); the atom's bonds to the solid: 3; the kind of bond: one to the solid)", "what_changes": "the bond", "here": "to *GeH (a dimer bond)"}, {"series": "A molecule breaks one of a surface atom's bonds (the etchant: HF; the proton's relay: HF; the atom's end groups: (SH); the atom's bonds to the solid: 3; the kind of bond: one to the solid)", "what_changes": "the surface and its site, and where an atom has unlike bonds the one that breaks", "here": "Ge(100)-(2×1), with one SH and one H on each dimer, and every SH on the same side of the row; site 2; (*Ge)₂(*GeH)Ge(SH); bond to *GeH (a dimer bond)"}], "method": {"slab": "The slab was cut from the bulk crystal, with 7 atomic layers and an H-capped back. The lowest 2 layers and their H are held. The best arrangements from annealing with the learned potential PET-MAD-S were at most 0.01 eV lower in DFT. For this record DFT relaxed all but the 32 held atoms of the slab's 84 (Ge₅₆H₂₄S₄), in a periodic cell of 11.31 by 11.31 Å at 90° (1.28 nm²) that is 27.5 Å high.", "dft": "Plane-wave PAW DFT, with a cutoff of 570 eV (around which the plane waves fade out), a 2×2 mesh of k-points shifted from Γ by 0.5 and 0.5 of a step, Gaussian smearing of 0.01 eV and a dipole correction. Each gas is one molecule in a box, at the same cutoff. Structures were converged on r²SCAN+rVV10's own forces, to 0.03 eV/Å unless a doubt says otherwise, by our optimiser, in which a learned potential only chooses the next point. Each energy is then a single point with a search for lower electronic states, magnetic ones included. The values in HSE06-D3(BJ), rev-vdW-DF2 and RPBE are such single points on r²SCAN+rVV10's structures, and not those methods' own minima or saddles. RPBE has no dispersion term, so can put a state that dispersion binds, as it does a large adsorbed molecule, far too high.", "search": "Paths were searched with the potential PET-MAD (PET-MAD-S 1.6, learned from r²SCAN without spin), with D3(BJ) added. From 1 choice of reacting atoms it relaxed 172 poses with the bonds half made, tried to climb from 22 of them to saddles, and drove the bonds from 16 other starts, and found 6 paths, repeats included. 5 of the lowest paths were then tried in DFT. The record gives one that runs downhill from the gas if there is one, and otherwise the lowest, preferring those without side reactions. Each saddle has a negative curvature in DFT, and was followed down on both sides. A lower path, or another reaction altogether, may exist. Any barrier between the gas and the path's start wasn't searched for in DFT. Beside those counts, a second search from 33 new starts, with another learned potential, offered DFT two further paths. The lowest product was also sought by a second search, from new starts. DFT also relaxed an adsorbed form that an earlier search had met on this surface, for this step or another. That gave the adsorbed complex.", "clusters": "A value “on a cluster” is the slab's in HSE06-D3(BJ), plus the named method's less HSE06-D3(BJ)'s on H16F2Ge9S, which is cut from each structure around the reacting atoms, with H on its 12 cut bonds. A gas is its own cluster. Those runs are the DFT code's, all-electron and scalar-relativistic, with the functionals in x2c-TZVPPall with added diffuse functions, and with no counterpoise correction. Whatever the cluster leaves out, such as most of a molecule's binding by dispersion, stays the hybrid's. As a test of the cut, the change from r²SCAN+rVV10 to HSE06-D3(BJ) in the barrier differs by 0.10 eV between cluster and slab, or 6% of that value.", "zero_point_terms": "They are harmonic, from the vibrations of 13 atoms at and around the reacting bonds, with all the others held.", "warnings": "The optimiser's points go through the program's interface for dynamics, which can warn of a trajectory's energy whenever the search jumps to an unrelated structure. A real change of electronic state at a given structure shows against its single point, and is then listed as a doubt."}, "known_errors": ["Where 17 saddles from the same search were set against experiments, mostly for small molecules on silicon and metals, r²SCAN+rVV10's energy from the gas was off by 0.38 eV on average (70% of their mean size), and too low in 16. Against seven measured activation energies of eliminations from silanes, halodisilanes and germanes in the gas, r²SCAN+rVV10 with zero-point terms was off by 0.18 eV on average (8%), and missed our mark on the changes between like reactions (0.28 eV off, or about 100% of their mean size). On those molecules ωB97M-V (7%) and CCSD(T) (5%) met our marks. The highest step of one atom's removal didn't predict the measured activation energies of eight whole etches of Si and SiO₂, and missed our mark. Three of those, all by halogens or their atoms, had a stage for which no path to a stable product was found, and the other five were off by 0.8 eV on average (about 80%).", "In a random 44 steps with a whole barrier, a harder search from another seed moved that by a mean 0.04 eV (3%), and lowered no highest saddle by over 0.05 eV, but in two it found only a barrier 0.3 or 0.5 eV (5 or 48%) higher. Of eight with a partial or stray path, it lowered one by 1.05 eV (75% of those barriers' mean). Of 11 with no barrier, it gave a saddle in one. ", "Energies are electronic ones, extrapolated to no smearing, with no zero-point, thermal or entropy terms and no spin–orbit coupling. They hold for this slab and coverage, and the slab's size wasn't varied for this case."], "reacting_bonds": {"mechanism_searched": "The reacting Ge atom gains F, and the Ge atom from which it parts gains H. The proton goes by way of a second HF, which takes it and gives up one of its own.", "site_and_mechanism": "by a relay", "bonds_to_form": ["Ge49–F85", "F87–H86", "Ge52–H88"], "bonds_to_break": ["F85–H86", "F87–H88", "Ge49–Ge52"]}, "outcome": "Two saddles were found on the path. On its path the second molecule reacts by itself, and relays no proton, and the first only takes its place afterwards.", "values": [{"quantity": "barrier", "definition": "The energy of saddle 1 less that of the adsorbed complex. It's the path's largest rise from a minimum to a later saddle. The path itself starts 0.15 eV above the latter, and no barrier between those two was calculated.", "eV": {"r²SCAN+rVV10": 1.75, "HSE06-D3(BJ)": 1.76, "rev-vdW-DF2": 1.5, "RPBE": 1.52, "ωB97M-V on a cluster": 1.8}, "agreement": "The slab's 3 methods with dispersion span 0.26 eV, or 15% of r²SCAN+rVV10's value.", "zero_point_term_to_add_eV": {"r²SCAN+rVV10": -0.11}}, {"quantity": "saddle's energy from the gas", "definition": "The energy of saddle 1 less that of the reactants apart. It's negative where the saddle lies below the gas's level.", "eV": {"r²SCAN+rVV10": 0.71, "HSE06-D3(BJ)": 0.9, "rev-vdW-DF2": 0.61, "RPBE": 1.29, "ωB97M-V on a cluster": 0.96}, "agreement": "The slab's 3 methods with dispersion agree on the sign, and span 0.29 eV, or 41% of r²SCAN+rVV10's value. RPBE, without dispersion, has the same sign as r²SCAN+rVV10.", "zero_point_term_to_add_eV": {"r²SCAN+rVV10": 0.01}}, {"quantity": "reverse barrier", "definition": "The energy of saddle 1 less that of the path's end. It's the largest such rise on the way back from the path's end.", "eV": {"r²SCAN+rVV10": 1.61, "HSE06-D3(BJ)": 1.55, "rev-vdW-DF2": 1.3, "RPBE": 1.22, "ωB97M-V on a cluster": 1.81}, "agreement": "The slab's 3 methods with dispersion span 0.31 eV, or 19% of r²SCAN+rVV10's value.", "zero_point_term_to_add_eV": {"r²SCAN+rVV10": -0.08}}, {"quantity": "adsorption energy", "definition": "The energy of the adsorbed complex less that of the reactants apart. It's negative where the gas binds, before it reacts. Only places near the reacting sites were searched.", "eV": {"r²SCAN+rVV10": -1.04, "HSE06-D3(BJ)": -0.86, "rev-vdW-DF2": -0.9, "RPBE": -0.23, "ωB97M-V on a cluster": -0.85}, "agreement": "The slab's 3 methods with dispersion agree on the sign, and span 0.18 eV, or 17% of r²SCAN+rVV10's value. RPBE, without dispersion, has the same sign as r²SCAN+rVV10.", "zero_point_term_to_add_eV": {"r²SCAN+rVV10": 0.13}}, {"quantity": "reaction energy", "definition": "The energy of the products apart less that of the reactants apart. It's negative where the step releases energy. The surface after was relaxed from this path's end, and may not be in its lowest form.", "eV": {"r²SCAN+rVV10": -0.38, "HSE06-D3(BJ)": -0.2, "rev-vdW-DF2": -0.23, "RPBE": 0.22, "ωB97M-V on a cluster": -0.4}, "agreement": "The slab's 3 methods with dispersion agree on the sign, and span 0.18 eV, or 47% of r²SCAN+rVV10's value. RPBE, without dispersion, has the opposite sign to r²SCAN+rVV10.", "zero_point_term_to_add_eV": {"r²SCAN+rVV10": 0.01}}, {"quantity": "reaction energy before anything leaves", "definition": "The energy of the path's end less that of the reactants apart.", "eV": {"r²SCAN+rVV10": -0.91, "HSE06-D3(BJ)": -0.65, "rev-vdW-DF2": -0.7, "RPBE": 0.07, "ωB97M-V on a cluster": -0.85}, "agreement": "The slab's 3 methods with dispersion agree on the sign, and span 0.26 eV, or 29% of r²SCAN+rVV10's value. RPBE, without dispersion, has the opposite sign to r²SCAN+rVV10.", "zero_point_term_to_add_eV": {"r²SCAN+rVV10": 0.09}}, {"quantity": "desorption energy of what leaves", "definition": "The energy of the products apart less that of the path's end. It includes the surface's relaxation afterwards, and no barrier to it was searched for.", "eV": {"r²SCAN+rVV10": 0.53, "HSE06-D3(BJ)": 0.45, "rev-vdW-DF2": 0.47, "RPBE": 0.14, "ωB97M-V on a cluster": 0.45}, "agreement": "The slab's 3 methods with dispersion agree on the sign, and span 0.08 eV, or 15% of r²SCAN+rVV10's value. RPBE, without dispersion, has the same sign as r²SCAN+rVV10.", "zero_point_term_to_add_eV": {"r²SCAN+rVV10": -0.08}}], "rate_constants": {"about": "log₁₀ of rates in s⁻¹ over one saddle at one site, by harmonic transition-state theory. Each takes its method's energies, and r²SCAN+rVV10's quantum vibrations of the atoms that the zero-point terms cover, with those under 50 cm⁻¹ raised to that. The spread is that of the methods with dispersion. It isn't the whole error, since tunnelling, other paths, anharmonic motion and the other atoms' entropy are left out. None is given where a barrier is too low for the theory, or from a molecule that the method binds by under 3kT. They haven't been checked against measurements, and aren't rates of growth or etching.", "tables": [{"of": "From the adsorbed complex over saddle 1. The molecule can desorb instead, so this doesn't rank gases by how readily they react.", "rates": [{"celsius": 25, "log10_per_second": {"r²SCAN+rVV10": -14.6, "HSE06-D3(BJ)": -14.9, "rev-vdW-DF2": -10.5, "RPBE": -10.8, "ωB97M-V on a cluster": -15.5}, "spread_in_decades": 5.0}, {"celsius": 250, "log10_per_second": {"r²SCAN+rVV10": -2.6, "HSE06-D3(BJ)": -2.7, "rev-vdW-DF2": -0.3, "RPBE": null, "ωB97M-V on a cluster": -3.1}, "spread_in_decades": 2.8}, {"celsius": 600, "log10_per_second": {"r²SCAN+rVV10": 3.8, "HSE06-D3(BJ)": 3.7, "rev-vdW-DF2": 5.2, "RPBE": null, "ωB97M-V on a cluster": 3.5}, "spread_in_decades": 1.7}]}, {"of": "Backwards from the path's end over saddle 1. The molecule can desorb instead, so this doesn't rank gases by how readily they react.", "rates": [{"celsius": 25, "log10_per_second": {"r²SCAN+rVV10": -13.0, "HSE06-D3(BJ)": -12.0, "rev-vdW-DF2": -7.8, "RPBE": null, "ωB97M-V on a cluster": -16.2}, "spread_in_decades": 8.4}, {"celsius": 250, "log10_per_second": {"r²SCAN+rVV10": -1.7, "HSE06-D3(BJ)": -1.1, "rev-vdW-DF2": 1.3, "RPBE": null, "ωB97M-V on a cluster": -3.5}, "spread_in_decades": 4.8}, {"celsius": 600, "log10_per_second": {"r²SCAN+rVV10": 4.4, "HSE06-D3(BJ)": 4.7, "rev-vdW-DF2": 6.2, "RPBE": null, "ωB97M-V on a cluster": 3.3}, "spread_in_decades": 2.9}]}]}, "notes": ["A separate search over sites and conformers found no product of this equation alone that lies more than 0.05 eV below this path's."], "states": {"about": "All of these are r²SCAN+rVV10's, unless a key names another method. An atom's number is its place in the cell, and a bonded neighbour is any atom within about 1.3 times the sum of the covalent radii, which at a saddle can be a mere contact. Energies count from the surface before the step, with any arriving gas far away. An imaginary wavenumber is from DFT's curvature along a direction that the optimiser's model gave, so its size is a lower limit. Stiff vibrations are the harmonic ones above 1300 cm⁻¹, of the atoms around the reacting bonds alone. Bader's charges are left out where their basins were doubtful, and on a slab with covalent bonds between like atoms, where their signs can mislead. Löwdin's are on another scale, and are too positive by the electrons that their orbitals miss, as their mean shows. A slab's gap and edges are those of the whole thin slab at its k-points, surface states and underside included, so they aren't the material's own. Those points omit Γ, so they can overstate even the slab's gap, and serve only to compare states. Where a molecule has no bound empty level, its LUMO is a state of its box. The dipole is the whole cell's, and is positive where its positive end is on top.", "in_order": [{"state": "the surface before the step", "is": "a minimum", "lengths_Å": {"Ge49–Ge52": 2.5}, "stiff_vibrations_per_cm": [2068, 2658], "bonded_neighbours_Å": {"Ge49": "S73 2.26, Ge42 2.45, Ge41 2.46, Ge52 2.50", "Ge52": "H78 1.54, Ge44 2.44, Ge45 2.44, Ge49 2.50"}, "loewdin_charges_e": {"Ge49": 0.19, "Ge52": 0.1, "mean of all atoms": 0.03}, "gap_eV": {"r²SCAN+rVV10": 1.38, "HSE06-D3(BJ)": 1.78}, "band_edges_from_the_vacuum_eV": {"r²SCAN+rVV10": {"highest_filled": -5.39, "lowest_empty": -4.02}, "HSE06-D3(BJ)": {"highest_filled": -5.61, "lowest_empty": -3.83}}, "dipole_e_Å": -0.36}, {"state": "the first arriving gas", "is": "a molecule of HF", "lengths_Å": {"F85–H86": 0.92}, "stiff_vibrations_per_cm": [4095], "bonded_neighbours_Å": {"F85": "H86 0.92", "H86": "F85 0.92"}, "loewdin_charges_e": {"F85": -0.46, "H86": 0.53, "mean of all atoms": 0.04}, "homo_lumo_gap_eV": {"r²SCAN+rVV10": 9.73, "HSE06-D3(BJ)": 10.74}}, {"state": "the second arriving gas", "is": "a molecule of HF", "lengths_Å": {"F87–H88": 0.92}, "stiff_vibrations_per_cm": [4095], "bonded_neighbours_Å": {"F87": "H88 0.92", "H88": "F87 0.92"}, "loewdin_charges_e": {"F87": -0.46, "H88": 0.53, "mean of all atoms": 0.04}, "homo_lumo_gap_eV": {"r²SCAN+rVV10": 9.73, "HSE06-D3(BJ)": 10.74}}, {"state": "the adsorbed complex", "is": "a minimum off the path, the lowest that was found with the gas whole, which may lie at another site", "energy_eV": -1.04, "lengths_Å": {"F87–H86": 3.29, "F85–H86": 0.96, "F87–H88": 0.96, "H86–S73": 2.04, "H88–S75": 2.06}, "stiff_vibrations_per_cm": [2065, 2617, 3179, 3275], "bonded_neighbours_Å": {"S73": "H74 1.35, Ge49 2.28", "S75": "H76 1.35, Ge50 2.29", "F85": "H86 0.96", "H86": "F85 0.96", "F87": "H88 0.96", "H88": "F87 0.96"}, "loewdin_charges_e": {"S73": -0.18, "S75": -0.19, "F85": -0.47, "H86": 0.43, "F87": -0.47, "H88": 0.43, "mean of all atoms": 0.03}, "gap_eV": {"r²SCAN+rVV10": 1.38, "HSE06-D3(BJ)": 1.78}, "dipole_e_Å": -0.24}, {"state": "the path's start", "is": "a minimum", "energy_eV": -0.89, "lengths_Å": {"Ge49–F85": 3.89, "F87–H86": 2.76, "Ge52–H88": 3.42, "F85–H86": 0.98, "F87–H88": 0.95, "Ge49–Ge52": 2.53}}, {"state": "saddle 1", "is": "a saddle", "energy_eV": 0.71, "lengths_Å": {"Ge49–F85": 3.86, "F87–H86": 1.63, "Ge52–H88": 1.88, "F85–H86": 0.94, "F87–H88": 1.09, "Ge49–Ge52": 3.64}, "angles_deg": {"H86–F85–Ge49": 46, "Ge52–Ge49–F85": 63, "F85–H86–F87": 166, "H88–F87–H86": 95, "F87–H88–Ge52": 178, "Ge49–Ge52–H88": 44}, "imaginary_wavenumber_per_cm": 210, "stiff_vibrations_per_cm": [2013, 2611, 3592], "bonded_neighbours_Å": {"Ge49": "S73 2.20, Ge41 2.43, Ge42 2.44", "Ge52": "H78 1.55, H88 1.88, Ge45 2.44, Ge44 2.44", "F85": "H86 0.94", "H86": "F85 0.94", "F87": "H88 1.09", "H88": "F87 1.09, Ge52 1.88"}, "loewdin_charges_e": {"Ge49": 0.4, "Ge52": -0.1, "F85": -0.48, "H86": 0.49, "F87": -0.46, "H88": 0.29, "mean of all atoms": 0.03}, "gap_eV": {"r²SCAN+rVV10": 1.0, "HSE06-D3(BJ)": 1.4}, "dipole_e_Å": -0.54}, {"state": "intermediate 1", "is": "a minimum", "energy_eV": -0.92, "lengths_Å": {"Ge49–F85": 3.61, "F87–H86": 1.56, "Ge52–H88": 1.52, "F85–H86": 0.95, "F87–H88": 2.54, "Ge49–Ge52": 4.41}, "other_bonds_since_the_reactants": "Ge49–F87 formed"}, {"state": "saddle 2", "is": "a saddle", "energy_eV": -0.1, "lengths_Å": {"Ge49–F85": 2.25, "F87–H86": 1.14, "Ge52–H88": 1.52, "F85–H86": 1.14, "F87–H88": 2.64, "Ge49–Ge52": 4.35}, "angles_deg": {"H86–F85–Ge49": 74, "Ge52–Ge49–F85": 48, "F85–H86–F87": 152, "H88–F87–H86": 55, "F87–H88–Ge52": 102, "Ge49–Ge52–H88": 73}, "imaginary_wavenumber_per_cm": 308, "stiff_vibrations_per_cm": [1566, 2093, 2148, 2605], "bonded_neighbours_Å": {"Ge49": "S73 2.20, F85 2.25, F87 2.25, Ge42 2.45, Ge41 2.45", "Ge52": "H88 1.52, H78 1.53, Ge45 2.43, Ge44 2.43", "F85": "H86 1.14, Ge49 2.25", "H86": "F85 1.14, F87 1.14", "F87": "H86 1.14, Ge49 2.25", "H88": "Ge52 1.52"}, "loewdin_charges_e": {"Ge49": 0.6, "Ge52": 0.21, "F85": -0.5, "H86": 0.45, "F87": -0.5, "H88": -0.01, "mean of all atoms": 0.03}, "gap_eV": {"r²SCAN+rVV10": 1.47, "HSE06-D3(BJ)": 1.89}, "dipole_e_Å": -0.38}, {"state": "the path's end", "is": "a minimum", "energy_eV": -0.91, "lengths_Å": {"Ge49–F85": 1.83, "F87–H86": 0.95, "Ge52–H88": 1.52, "F85–H86": 1.56, "F87–H88": 2.75, "Ge49–Ge52": 4.42}, "stiff_vibrations_per_cm": [2083, 2148, 2598, 3481], "bonded_neighbours_Å": {"Ge49": "F85 1.83, S73 2.21, Ge42 2.43, Ge41 2.44", "Ge52": "H88 1.52, H78 1.54, Ge45 2.43, Ge44 2.44", "F85": "Ge49 1.83", "H86": "F87 0.95", "F87": "H86 0.95", "H88": "Ge52 1.52"}, "loewdin_charges_e": {"Ge49": 0.63, "Ge52": 0.22, "F85": -0.48, "H86": 0.48, "F87": -0.47, "H88": 0.0, "mean of all atoms": 0.03}, "gap_eV": {"r²SCAN+rVV10": 1.5, "HSE06-D3(BJ)": 1.9}, "dipole_e_Å": -0.43}, {"state": "the surface after the step", "is": "a minimum", "lengths_Å": {"Ge49–F85": 1.78, "Ge52–H88": 1.52, "Ge49–Ge52": 4.34}, "stiff_vibrations_per_cm": [2076, 2153, 2608], "bonded_neighbours_Å": {"Ge49": "F85 1.78, S73 2.22, Ge41 2.43, Ge42 2.43", "Ge52": "H88 1.52, H78 1.54, Ge44 2.43, Ge45 2.43", "F85": "Ge49 1.78", "H88": "Ge52 1.52"}, "loewdin_charges_e": {"Ge49": 0.68, "Ge52": 0.23, "F85": -0.5, "H88": 0.01, "mean of all atoms": 0.03}, "gap_eV": {"r²SCAN+rVV10": 1.49, "HSE06-D3(BJ)": 1.9}, "band_edges_from_the_vacuum_eV": {"r²SCAN+rVV10": {"highest_filled": -5.35, "lowest_empty": -3.86}, "HSE06-D3(BJ)": {"highest_filled": -5.57, "lowest_empty": -3.67}}, "dipole_e_Å": -0.32}, {"state": "the leaving gas", "is": "a molecule of HF", "lengths_Å": {"F87–H86": 0.92}, "stiff_vibrations_per_cm": [4091], "bonded_neighbours_Å": {"H86": "F87 0.92", "F87": "H86 0.92"}, "loewdin_charges_e": {"H86": 0.53, "F87": -0.46, "mean of all atoms": 0.04}, "homo_lumo_gap_eV": {"r²SCAN+rVV10": 9.74, "HSE06-D3(BJ)": 10.74}}]}, "structures": {"about": "Positions in Å of the reacting groups and the atoms that hold them, with the vacuum along +z. The minima and saddles are r²SCAN+rVV10's. The slab is periodic in its plane, so two bonded atoms may be printed a cell apart.", "the path's start": "Ge41 4.31 4.15 13.96; Ge42 7.15 7.00 13.97; Ge44 6.99 1.50 14.04; Ge45 9.81 4.32 14.01; Ge49 6.17 5.13 15.20; Ge52 7.97 3.36 15.30; S73 5.36 5.96 17.17; H78 8.39 3.02 16.74; F85 7.18 4.44 18.89; H86 6.61 5.04 18.37; F87 6.06 2.36 17.98; H88 6.54 3.07 18.40", "saddle 1": "Ge41 4.24 4.10 13.92; Ge42 7.22 7.07 13.95; Ge44 7.07 1.50 14.04; Ge45 9.80 4.27 14.06; Ge49 5.66 5.63 15.16; Ge52 8.23 3.07 15.49; S73 4.64 6.91 16.62; H78 9.17 2.15 16.31; F85 7.78 5.72 18.38; H86 7.08 5.17 18.07; F87 6.10 4.18 17.23; H88 6.89 3.79 16.59", "saddle 2": "Ge41 4.25 4.15 13.95; Ge42 7.15 7.07 13.96; Ge44 7.02 1.45 14.04; Ge45 9.85 4.30 14.04; Ge49 5.68 5.62 15.29; Ge52 8.76 2.55 15.33; S73 4.61 6.73 16.85; H78 9.85 1.46 15.36; F85 7.53 5.35 16.54; H86 6.88 4.44 16.75; F87 5.96 3.78 16.56; H88 8.43 2.88 16.77", "the path's end": "Ge41 4.25 4.14 13.96; Ge42 7.15 7.10 13.94; Ge44 7.02 1.45 14.06; Ge45 9.86 4.29 14.03; Ge49 5.68 5.65 15.22; Ge52 8.80 2.53 15.33; S73 4.65 6.64 16.91; H78 9.88 1.44 15.28; F85 6.90 4.62 16.10; H86 6.32 3.52 17.05; F87 5.88 2.81 17.50; H88 8.54 2.83 16.80"}, "run_times": ["search for the step's paths with the learned potential PET-MAD and D3(BJ) (88 atoms): 3,278 s on 16 vCPUs (Intel Xeon).", "starts for a second search with the learned potential PET-MAD and D3(BJ) (88 atoms): 219 s on 8 vCPUs (AMD EPYC).", "searches for saddles and their ends with a learned potential, and not DFT (88 atoms): 135 s on one shared H100.", "single points on a second search's paths with the learned potential PET-MAD and D3(BJ) (88 atoms): 162 s on 4 vCPUs (AMD EPYC).", "r²SCAN+rVV10 relaxation, with the learned potential PET-MAD choosing the steps, 13 runs (84 to 88 atoms): 72 to 360 s each on 16 vCPUs (AMD EPYC, Intel Xeon).", "r²SCAN+rVV10 single point, with a search for lower electronic states, 18 runs (84 to 88 atoms): 116 to 432 s each on 16 vCPUs (AMD EPYC, AMD EPYC 9755, Intel Xeon, Intel Xeon 6975P-C).", "r²SCAN+rVV10 relaxation of a molecule in the DFT code, with the learned potential PET-MAD choosing the steps, 2 runs (2 atoms): 11 to 17 s each on 8 vCPUs (AMD EPYC, Intel Xeon).", "r²SCAN+rVV10 single point of a molecule in the DFT code, with a search for lower electronic states, 2 runs (2 atoms): 17 to 25 s each on 8 vCPUs (AMD EPYC, Intel Xeon).", "r²SCAN+rVV10 search for saddles and their ends in the DFT code, with the learned potential PET-MAD choosing the steps (88 atoms): 2,571 s on 16 vCPUs (AMD EPYC).", "search for the lowest product with the learned potential PET-MAD and D3(BJ), 2 runs (86 to 88 atoms): 271 to 283 s each on 16 vCPUs (AMD EPYC, Intel Xeon).", "first guesses at the step's saddles with the learned potential PET-MAD and D3(BJ) (86 atoms): 266 s on 16 vCPUs (AMD EPYC).", "relaxations with a learned potential, and not DFT (86 atoms): 30 s on one shared H100.", "checks of the proposed structures with the learned potential PET-MAD and D3(BJ) (86 atoms): 17 s on 8 vCPUs (AMD EPYC).", "rev-vdW-DF2 single point of a molecule in the DFT code, with a search for lower electronic states, 2 runs (2 atoms): 9 to 10 s each on 8 vCPUs (AMD EPYC).", "RPBE single point of a molecule in the DFT code, with a search for lower electronic states, 2 runs (2 atoms): 6 to 20 s each on 8 vCPUs (AMD EPYC, Intel Xeon).", "HSE06-D3(BJ) single point of a molecule in the DFT code, with a search for lower electronic states, 2 runs (2 atoms): 12 to 33 s each on 8 vCPUs (AMD EPYC, Intel Xeon).", "rev-vdW-DF2 single point, with a search for lower electronic states (84 atoms): 185 s on 16 vCPUs (Intel Xeon).", "RPBE single point, with a search for lower electronic states (84 atoms): 129 s on 16 vCPUs (AMD EPYC).", "HSE06-D3(BJ) single point, with a search for lower electronic states (84 atoms): 885 s on 16 vCPUs (AMD EPYC).", "rev-vdW-DF2 single points on 5 structures in the DFT code, with a search for lower electronic states (88 atoms): 549 s on 16 vCPUs (AMD EPYC).", "RPBE single points on 5 structures in the DFT code, with a search for lower electronic states (88 atoms): 405 s on 16 vCPUs (AMD EPYC).", "HSE06-D3(BJ) single points on 5 structures in the DFT code, with a search for lower electronic states (88 atoms): 149 s on one H100.", "r²SCAN+rVV10 force constants by finite differences in the DFT code, 6 runs (84 to 88 atoms): 876 to 2,719 s each on 16 vCPUs (AMD EPYC, Intel Xeon).", "r²SCAN+rVV10 force constants by finite differences in the DFT code, 2 runs (2 atoms): 25 s each on 8 vCPUs (AMD EPYC).", "single points of a molecule or a capped cluster in HSE06-D3(BJ), ωB97M-V, r²SCAN+rVV10, in a triple-zeta basis, in the DFT code, 6 runs (24 to 28 atoms): 31 to 66 s each on 16 vCPUs (AMD EPYC, Intel Xeon).", "single points of a molecule or a capped cluster in HSE06-D3(BJ), ωB97M-V, r²SCAN+rVV10, in a triple-zeta basis, in the DFT code, 2 runs (2 atoms): 3 to 7 s each on 8 vCPUs (AMD EPYC, Intel Xeon)."]}